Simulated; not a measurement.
{"title": "A matched pair for the selective deposition of Mo: MoCl₅, with aniline as the inhibitor, on Mo(110) and on chlorinated cristobalite", "precursor": "MoCl₅ [molybdenum pentachloride]", "inhibitor": "aniline", "co-reactant": "H₂ [hydrogen]", "series": ["Selective deposition: MoCl₅ [molybdenum pentachloride], after aniline, on two surfaces. The first is bare Mo(110), and the second is each member in turn"], "method": "Plane-wave PAW DFT, on periodic slabs. Learned potentials quenched any glass and proposed the poses and paths, and r²SCAN+rVV10 refined the lowest, so it gives the structures, bond lengths and charges. The other functionals' energies are single points on those structures, with hybrids only where the slab has a gap. A lower pose or path may exist, and only a few sorts of first reaction were searched. On a layer those were up to three sorts at what is left of the surface, and one attack on the inhibitor.", "known_errors": "Such calculations failed our test of whether they predict a measured selectivity. A kinetic rule, which we fixed beforehand, turned their energies into a call of growth on one surface, on the other, or with no selectivity. It was right for 22 of 50 published cases (44%), where always saying “no selectivity” is right for 25. Of the 25 selective cases it got 6 and had 3 backwards, and it called 9 of the other 25 selective. Where all the functionals agreed it was right for 19 of 38. On 24 further cases it got 11, as does that same guess. This tests the slabs, the energies and that rule together, and says nothing of any one energy's accuracy. The simpler comparisons of rates that are given here weren't tested themselves, and neither they nor the methods' agreement should be read as a forecast of whether or where a film grows. Each surface is one small, ideal patch, which is taken to stay as it is. A rate is that of the most reactive site that was found, however scarce, so a face with few such sites can seem as reactive as one with many. Steps, grain boundaries, dirt, later reactions, the precursor's decomposition in the gas and the growth of nuclei are left out, so a ratio of first steps' rates isn't a film's selectivity. This method's transition states missed our check against measurements: r²SCAN+rVV10 put 18 of 19, mostly of small molecules on silicon and metals, lower against the gas than experiments do, and was off by 0.38 eV on average (76% of their mean size, or 3.7 decades in a rate at 250 °C), and rev-vdW-DF2 by 0.30 eV (59%). A second check judged r²SCAN+rVV10's mean errors by pass marks that we fixed beforehand. Its measurements are mostly of small molecules, and its desorptions mostly of weakly bound ones, near 200 K. The 55 free-energy barriers to desorption from metals were 22% off, mostly too high, which passes, but is no better than guessing one value for all (rev-vdW-DF2 was 30% off, mostly too low, and misses). Without Au and Ag r²SCAN+rVV10's error is 32%, which would miss. The 31 on bare oxides and graphite were 18% off, which passes (rev-vdW-DF2 was 29% off, and misses). The 20 prefactors of desorption were 1.5 decades off, mostly too high, which only just passes, but is no better than guessing one value for all. The 16 free-energy barriers to a first reaction on metals were 26% off, mostly too low, which misses (rev-vdW-DF2 was 26% off, mostly too low, and misses). The 14 free-energy barriers to a layer's decomposition on metals were 51% off, mostly too high, which misses, and is no better than guessing one value for all (rev-vdW-DF2 was 50% off, and misses). The worst was four times too high, in a perfect layer that left its fragments no free site, and 3 more layers gave no value. The 10 chances that a precursor reacts at a collision were 4.2 decades off, too high in 8, which misses, and is no better than guessing one value for all (rev-vdW-DF2 was 4.0 decades off, too high in 8, and misses). About half of those references are our estimates from the dose that saturates a face, whereas the calculation is for its best site. The 12 chances that H₂ or CH₄ reacts at a collision with a metal were 1.6 decades off, too high in 12, which passes (rev-vdW-DF2 was 1.0 decades off, too high in 10, and passes). The 43 full layers' densities were 27% off, which misses. On metals the outcome was right for 42 of 43 molecules that react on heating, and 18 of 27 that leave whole, which misses. Another 5 of its slowest cases hadn't ended. No rate was checked for a precursor of Mo, Ru or Hf, on a native oxide, or for any precursor on a layer.", "definitions": "Energies are electronic ones, in eV, with no zero-point term. A binding energy, a top and a reaction energy count from the surface and the molecule apart, and are negative where they lie lower. A reaction's top is its highest saddle, or what stands in for one, and its products may lie higher still. Its barrier is that top above the whole molecule's bound state, as it's given. No barrier was searched between that state and the gas or a path's start, so the desorption barrier is taken as the binding's size. A reaction's values are those of the site where its path was followed, and its product may lie lower at another. A table of the fastest reaction's rates takes each method's own fastest at each temperature. But on a layer each reaction's way in from the gas was followed too, and gives the top where it's the harder step. A layer's loss counts from the intact layer, with any co-reactant apart. It's that of one of the better-held molecules, so a weaker one may go sooner, and the last ones later. A method that has no value for it is given r²SCAN+rVV10's in the fates. Those and the uptakes are a freshly dosed layer's, before any co-reactant. A star marks what is bound to the surface, and ·H a molecule or ligand that has taken up a hydrogen.", "rates": {"about": "Rates are by transition-state theory, from each named method's energies on r²SCAN+rVV10's structures, with a value for each temperature. The spread is the range of the methods' logarithms. rev-vdW-DF2 and optB88-vdW are close kin, so their agreement shows little. Gases are ideal, with their translation, rigid rotation, symmetry number and spin. Calculated vibrations are r²SCAN+rVV10's harmonic ones, of the whole molecule and of the surface's light atoms that it engages. A small imaginary one counts as real, and any under 50 cm⁻¹ is raised to that. Vibrations from the clean face are r²SCAN+rVV10's harmonic ones for the same sort of state without the inhibitor, so they leave out any entropy that crowding takes. Estimated vibrations come from a rule of ours, which turns a gas's rigid motions into soft vibrations and is fitted to calculated ones, so their prefactors are only typical ones. On 919 calculated states, most of them outside that fit, it misses the free energy's thermal part by 12% on average (about 13-fold in a rate at 280 °C), and by far more with bulky ligands, so it's shifted to match a like calculated state where there is one. Every site is taken to cover 0.2 nm², to match the calculated one, to ignore its neighbours and to trap each molecule that strikes it while it's empty. Desorption follows from that by detailed balance. “At once” marks a constant over kT/h, about 10¹³ s⁻¹, where this theory fails and no spread is given. A reaction's rate is how fast an unreacted site is converted for good, if that were its only reaction. A product can fall back until its by-product leaves, or until a further step uses it up, which is assumed to take a second. Only the time that a site spends unreacted is counted, so a rate can exceed that step's. A reaction with no barrier, whose product lies below the bound molecule, is taken straight from the gas, with no wait as that molecule, so its rate is an upper limit. A layer's group that leaves as a molecule counts as lost only once it's in the gas. An H atom that splits off an arriving molecule on a metal is assumed not to return. The rate includes the wait for a molecule, so it can't exceed the collisions, and methods that all reach that limit may still differ on the barrier. Tunnelling, other conformers and a weakly bound molecule's free gliding are left out, so the spread isn't the whole error. These are single steps on an ideal face, and not rates of growth.", "celsius": [250, 400, 550], "pressures_Pa": {"precursor": 10, "inhibitor": 100, "co-reactant": 100}}, "surfaces": {"Mo(110)": {"is": "bare Mo(110)", "work_function_eV": {"r²SCAN+rVV10": 4.74}}, "chlorinated cristobalite": {"is": "α-cristobalite SiO₂(101) with 4.9 Cl per nm²", "slab's_band_edges_from_the_vacuum_eV": {"r²SCAN+rVV10": {"highest_filled": -8.57, "lowest_empty": -1.79}, "HSE06-D3(BJ)": {"highest_filled": -9.26, "lowest_empty": -1.52}}}}, "precursor_on_the_clean_surfaces": {"Mo(110)": {"cell": "1.12 nm², 64 atoms before the gas, 3×3 k-points and 510 eV", "doubts": ["Some of these results are doubtful; see the notes after them."], "whole_molecule": {"held_by": "4 bonds between its Mo and the face's Mo and 8 bonds between its Cl and the face's Mo", "shortest_distances_Å": {"its Mo to the face's Mo": 2.58, "its Cl to the face's Mo": 2.41}, "its_most_stretched_bond": "Mo–Cl, by 16%", "bader_charge_of_the_bound_molecule_e": -1.8, "binding_energy_eV": {"r²SCAN+rVV10": -6.78, "rev-vdW-DF2": -6.31, "optB88-vdW": -6.23, "spread": "0.55 eV (8%)"}, "vibrations": "calculated", "desorption": {"log10_prefactor_per_second_at_400_C": 17.4, "log10_rate_constant_per_second": {"r²SCAN+rVV10": [-46.6, -32.3, -23.3], "rev-vdW-DF2": [-42.0, -28.8, -20.4], "optB88-vdW": [-41.3, -28.2, -19.9], "spread": [5.3, 4.1, 3.4]}}}, "fastest_reaction_by_r²SCAN+rVV10_at_400_C": {"equation": "MoCl₅ → MoCl₄* + Cl*", "doubts": ["Some of these results are doubtful; see the notes after them."], "sort": "scission of its Mo–Cl bond", "bader_charge_of_the_gas's_atoms_at_its_end_e": -2.19, "reaction_energy_eV": {"r²SCAN+rVV10": -7.56, "rev-vdW-DF2": -6.98, "optB88-vdW": -6.85, "spread": "0.71 eV (9%)"}, "vibrations": "calculated", "notes_on_the_results": {"doubts": ["No barrier was found on the path to its product, so its rate is an upper limit."]}}, "log10_rate_of_the_fastest_reaction_per_site_per_second": {"r²SCAN+rVV10": [4.1, 4.1, 4.0], "rev-vdW-DF2": [4.1, 4.1, 4.0], "optB88-vdW": [4.1, 4.1, 4.0], "spread": [0.0, 0.0, 0.0]}, "notes_on_the_results": {"doubts": ["The search for poses also met a reacted state (MoCl₅ → MoCl₃* + Cl* + Cl*) at about -7.7 eV in r²SCAN+rVV10, below the bound molecule and every product on the surface that is given. No path to it is given, so the molecule may be held more firmly than these values and rates suggest."]}}, "chlorinated cristobalite": {"cell": "1.63 nm², 104 atoms before the gas, 1×1 k-points and 540 eV", "whole_molecule": {"held_by": "no bond or hydrogen bond, going by distances", "shortest_distances_Å": {"its Mo to the face's Cl": 3.36}, "bader_charge_of_the_bound_molecule_e": -0.01, "binding_energy_eV": {"r²SCAN+rVV10": -0.39, "rev-vdW-DF2": -0.32, "optB88-vdW": -0.53, "HSE06-D3(BJ)": -0.54, "spread": "0.22 eV (56%)"}, "vibrations": "calculated", "desorption": {"log10_rate_constant_per_second": {"r²SCAN+rVV10": ["at once", "at once", "at once"], "rev-vdW-DF2": ["at once", "at once", "at once"], "optB88-vdW": [12.9, "at once", "at once"], "HSE06-D3(BJ)": [12.8, "at once", "at once"]}}}, "fastest_reaction_by_r²SCAN+rVV10_at_400_C": {"equation": "MoCl₅ → MoCl₅, which only trades Cl with the face, and is left with no bond to it", "doubts": ["Some of these results are doubtful; see the notes after them."], "sort": "a reaction in which the face's Si–Cl bond parts", "lengths_at_its_top_Å": {"Si–Cl, parting": 2.82, "Cl–Si, forming": 2.24}, "bader_charge_of_the_gas's_atoms_at_its_end_e": -0.33, "barrier_eV": {"r²SCAN+rVV10": 1.39, "rev-vdW-DF2": 1.32, "optB88-vdW": 1.35, "HSE06-D3(BJ)": 1.46, "spread": "0.14 eV (10%)"}, "top_eV": {"r²SCAN+rVV10": 1.0, "rev-vdW-DF2": 1.01, "optB88-vdW": 0.82, "HSE06-D3(BJ)": 0.92, "spread": "0.19 eV (19%)"}, "reaction_energy_eV": {"r²SCAN+rVV10": -0.37, "rev-vdW-DF2": -0.35, "optB88-vdW": -0.53, "HSE06-D3(BJ)": -0.54, "spread": "0.19 eV (51%)"}, "vibrations": "calculated", "log10_prefactor_per_second_at_400_C": 11.7, "notes_on_the_results": {"doubts": ["By r²SCAN+rVV10 at 400 °C its product mostly falls back, so its rate rests on the assumed further step, and would be higher if that is quicker.", "Its product is a neutral MoCl₅ with no bond to the face, which could desorb. That wasn't calculated, so its rate isn't that of anything's staying, and leaves out any escape before that product falls back."]}}, "log10_rate_of_the_fastest_reaction_per_site_per_second": {"r²SCAN+rVV10": [-11.8, -10.6, -10.9], "rev-vdW-DF2": [-11.9, -10.8, -11.1], "optB88-vdW": [-10.0, -9.5, -10.0], "HSE06-D3(BJ)": [-11.0, -9.5, -9.9], "spread": [1.9, 1.3, 1.2]}, "other_reactions": [{"equation": "MoCl₅ → MoCl₄* + Cl*, opening one of the face's Si–O bonds", "r²SCAN+rVV10": {"reaction_energy_eV": 1.44}, "notes_on_the_results": {"doubts": ["At 400 °C its product mostly falls back.", "A path with a saddle 0.20 eV lower was passed over, for its poorer product or its other stages."]}}]}}, "inhibitor_on_the_clean_surfaces": {"Mo(110)": {"cell": "1.12 nm², 64 atoms before the gas, 3×3 k-points and 510 eV", "whole_molecule": {"held_by": "10 bonds between its C and the face's Mo and 1 bond between its N and the face's Mo", "shortest_distances_Å": {"its C to the face's Mo": 2.2, "its N to the face's Mo": 2.3}, "its_most_stretched_bond": "C–C, by 5%", "bader_charge_of_the_bound_molecule_e": -0.97, "binding_energy_eV": {"r²SCAN+rVV10": -3.47, "rev-vdW-DF2": -3.16, "optB88-vdW": -2.94, "spread": "0.53 eV (15%)"}, "vibrations": "calculated", "desorption": {"log10_prefactor_per_second_at_400_C": 18.8, "log10_rate_constant_per_second": {"r²SCAN+rVV10": [-14.3, -6.9, -2.2], "rev-vdW-DF2": [-11.3, -4.6, -0.3], "optB88-vdW": [-9.2, -2.9, 1.0], "spread": [5.1, 4.0, 3.2]}}}, "fastest_reaction_by_r²SCAN+rVV10_at_400_C": {"equation": "aniline → NHPh* + H*, by N–H scission", "doubts": ["Some of these results are doubtful; see the notes after them."], "sort": "scission of its N–H bond", "lengths_at_its_top_Å": {"N–H, parting": 1.4}, "bader_charge_of_the_gas's_atoms_at_its_end_e": -1.69, "barrier_eV": {"r²SCAN+rVV10": 0.92, "rev-vdW-DF2": 0.9, "optB88-vdW": 0.92, "spread": "0.02 eV (2%)"}, "top_eV": {"r²SCAN+rVV10": -2.55, "rev-vdW-DF2": -2.26, "optB88-vdW": -2.02, "spread": "0.53 eV (21%)"}, "reaction_energy_eV": {"r²SCAN+rVV10": -3.72, "rev-vdW-DF2": -3.34, "optB88-vdW": -3.16, "spread": "0.56 eV (15%)"}, "vibrations": "calculated", "log10_prefactor_per_second_at_400_C": 13.5, "notes_on_the_results": {"doubts": ["By r²SCAN+rVV10 at 400 °C its H could return within a second, so its rate holds only if that H is carried off.", "Its reaction energy is that of a lower form of the product, to which no way was calculated."]}}, "log10_rate_of_the_fastest_reaction_per_site_per_second": {"r²SCAN+rVV10": [5.3, 5.3, 5.3], "rev-vdW-DF2": [5.3, 5.3, 5.3], "optB88-vdW": [5.3, 5.3, 5.3], "spread": [0.0, 0.0, 0.0]}, "other_reactions": [{"equation": "aniline → C₆H₆N* + H*, by C–H scission", "r²SCAN+rVV10": {"reaction_energy_eV": -3.48}}]}, "chlorinated cristobalite": {"cell": "1.63 nm², 104 atoms before the gas, 1×1 k-points and 540 eV", "whole_molecule": {"held_by": "no bond or hydrogen bond, going by distances", "shortest_distances_Å": {"its H to the face's Cl": 2.64}, "bader_charge_of_the_bound_molecule_e": 0.0, "binding_energy_eV": {"r²SCAN+rVV10": -0.42, "rev-vdW-DF2": -0.38, "optB88-vdW": -0.54, "HSE06-D3(BJ)": -0.48, "ωB97M-V": -0.47, "spread": "0.16 eV (38%)"}, "vibrations": "calculated", "desorption": {"log10_rate_constant_per_second": {"r²SCAN+rVV10": ["at once", "at once", "at once"], "rev-vdW-DF2": ["at once", "at once", "at once"], "optB88-vdW": [12.1, 13.0, "at once"], "HSE06-D3(BJ)": [12.8, "at once", "at once"], "ωB97M-V": [12.8, "at once", "at once"]}}}, "fastest_reaction_by_r²SCAN+rVV10_at_400_C": {"equation": "Cl* + aniline → NHPh* + HCl", "sort": "condensation of its N–H with the face's Cl", "lengths_at_its_top_Å": {"Cl–Si, parting": 2.72, "H–N, parting": 1.05, "H–Cl, forming": 1.96, "N–Si, forming": 1.85}, "barrier_eV": {"r²SCAN+rVV10": 1.07, "rev-vdW-DF2": 1.1, "optB88-vdW": 1.1, "HSE06-D3(BJ)": 1.11, "ωB97M-V": 1.05, "spread": "0.06 eV (6%)"}, "top_eV": {"r²SCAN+rVV10": 0.66, "rev-vdW-DF2": 0.72, "optB88-vdW": 0.56, "HSE06-D3(BJ)": 0.63, "ωB97M-V": 0.58, "spread": "0.16 eV (24%)"}, "reaction_energy_with_the_by_product_in_the_gas_eV": {"r²SCAN+rVV10": 0.1, "rev-vdW-DF2": 0.1, "optB88-vdW": 0.0, "HSE06-D3(BJ)": 0.05, "ωB97M-V": 0.02, "spread": "0.10 eV (100%)"}, "desorption_barrier_of_the_by_product_eV": {"r²SCAN+rVV10": 0.31, "rev-vdW-DF2": 0.28, "optB88-vdW": 0.36, "HSE06-D3(BJ)": 0.31, "ωB97M-V": 0.3, "spread": "0.08 eV (26%)"}, "vibrations": "calculated", "log10_prefactor_per_second_at_400_C": 10.8}, "log10_rate_of_the_fastest_reaction_per_site_per_second": {"r²SCAN+rVV10": [-7.3, -5.7, -4.7], "rev-vdW-DF2": [-7.9, -6.2, -5.1], "optB88-vdW": [-6.3, -5.0, -4.1], "HSE06-D3(BJ)": [-7.1, -5.5, -4.5], "ωB97M-V": [-6.6, -5.1, -4.2], "spread": [1.6, 1.2, 1.0]}, "other_reactions": [{"equation": "aniline → NHPh* + H*, by N–H scission, opening one of the face's Si–O bonds", "r²SCAN+rVV10": {"reaction_energy_eV": 0.72}, "notes_on_the_results": {"doubts": ["At 400 °C its product mostly falls back."]}}]}}, "inhibitor_layers": {"Mo(110)": {"form": "a layer of C₆H₆N from aniline, held by N–Mo and C–Mo bonds (aniline → C₆H₆N* + ½ H₂)", "molecules_in_the_cell": 4, "molecules_per_nm2": 2.6, "height_Å": 2.8, "bonds_to_the_face": {"N–Mo": {"for_each_molecule": 2.2, "mean_Å": 2.29}, "C–Mo": {"for_each_molecule": 9.5, "mean_Å": 2.43}}, "share_of_the_face_hidden_from_above": 0.93, "widest_opening_from_above_Å": 1.1, "widest_opening_with_one_missing_Å": 4.7, "energy_of_adding_the_first_eV": {"r²SCAN+rVV10": -3.3, "rev-vdW-DF2": -3.06, "optB88-vdW": -2.84, "spread": "0.46 eV (14%)"}, "loss_by_H₂": {"equation": "C₆H₆N* + H₂ → aniline + H*", "doubts": ["Some of these results are doubtful; see the notes after them."], "top_eV": {"r²SCAN+rVV10": 1.12, "rev-vdW-DF2": 1.14, "optB88-vdW": 1.23, "spread": "0.11 eV (10%)"}, "note": "In r²SCAN+rVV10 its top is crossed far faster than this, and the rate is set by the escape of what leaves.", "reaction_energy_with_the_by_product_adsorbed_eV": {"r²SCAN+rVV10": -0.27, "rev-vdW-DF2": -0.11, "optB88-vdW": -0.04, "spread": "0.23 eV (85%)"}, "reaction_energy_with_the_by_product_in_the_gas_eV": {"r²SCAN+rVV10": 2.42, "rev-vdW-DF2": 2.2, "optB88-vdW": 2.02, "spread": "0.40 eV (17%)"}, "the_same_with_the_product_settled_to_a_lower_form_which_the_rates_do_not_use_eV": {"r²SCAN+rVV10": 2.03, "rev-vdW-DF2": 1.83, "optB88-vdW": 1.66, "spread": "0.37 eV (18%)"}, "vibrations": "calculated", "notes_on_the_results": {"doubts": ["A stretch of its way has no located saddle, and a higher one may lie there.", "One of its bonds parts where no saddle was located, so its saddle is that of another stage.", "The layer is crowded, in that its weakest molecule gains 0.5 eV less than a lone one in r²SCAN+rVV10. Any one molecule's loss can relieve that, so a fast loss may only thin the layer."]}}}, "chlorinated cristobalite": {"form": "a layer of C₆H₆N from aniline, held by N–Si bonds, in place of some of the face's Cl (aniline + Cl* → C₆H₆N* + HCl)", "molecules_in_the_cell": 8, "molecules_per_nm2": 4.9, "height_Å": 4.1, "bonds_to_the_face": {"N–Si": {"for_each_molecule": 1.0, "mean_Å": 1.71}}, "share_of_the_face_hidden_from_above": 0.97, "widest_opening_from_above_Å": 0.5, "widest_opening_with_one_missing_Å": 3.0, "energy_of_adding_the_first_eV": {"r²SCAN+rVV10": 0.1, "rev-vdW-DF2": 0.1, "optB88-vdW": -0.01, "HSE06-D3(BJ)": 0.05, "ωB97M-V": 0.02, "spread": "0.11 eV (110%)"}, "notes_on_the_results": {"doubts": ["By r²SCAN+rVV10 this form wouldn't be taken up in 100 s at 100 Pa and then stay for a second, between 100 and 300 °C, so the layer may not form."]}}}, "precursor_on_a_full_layer": {"Mo(110)": {"cell": "1.54 nm², with 140 atoms in the slab and its layer, 2×2 k-points and a cutoff of 510 eV", "doubts": ["Some of these results are doubtful; see the notes after them."], "whole_molecule": {"held_by": "the charge that it has traded with the surface, with hydrogen bonding of its Cl to an inhibitor's H", "shortest_distances_Å": {"its Cl to an inhibitor's H": 2.27}, "height_of_its_Mo_above_the_undisturbed_layer's_highest_heavy_atom_Å": 3.3, "bader_charge_of_the_bound_molecule_e": -0.88, "binding_energy_eV": {"r²SCAN+rVV10": -2.32, "rev-vdW-DF2": -1.84, "optB88-vdW": -2.09, "spread": "0.48 eV (21%)"}, "vibrations": "estimated", "desorption": {"log10_prefactor_per_second_at_400_C": 16.8, "log10_rate_constant_per_second": {"r²SCAN+rVV10": [-4.1, 0.6, 3.5], "rev-vdW-DF2": [0.5, 4.1, 6.4], "optB88-vdW": [-2.0, 2.3, 4.9], "spread": [4.6, 3.5, 2.9]}}}, "fastest_reaction_by_r²SCAN+rVV10_at_400_C": {"equation": "[C₆H₅N]H* + MoCl₅ → [C₆H₅N]MoCl₄* + HCl, where the inhibitor's group is in square brackets", "sort": "an attack at the inhibitor's own N–H", "lengths_at_its_top_Å": {"N–H, parting": 1.53, "H–Cl, forming": 1.43, "Mo–N, forming": 1.88}, "barrier_eV": {"r²SCAN+rVV10": 1.76, "rev-vdW-DF2": 1.5, "optB88-vdW": 1.49, "spread": "0.27 eV (15%)"}, "reaction_energy_with_the_by_product_in_the_gas_eV": {"r²SCAN+rVV10": -0.73, "rev-vdW-DF2": -0.54, "optB88-vdW": -0.74, "spread": "0.20 eV (27%)"}, "desorption_barrier_of_the_by_product_eV": {"r²SCAN+rVV10": 0.6, "rev-vdW-DF2": 0.57, "optB88-vdW": 0.63, "spread": "0.06 eV (10%)"}, "vibrations": "estimated", "log10_prefactor_per_second_at_400_C": 12.0}, "note_on_the_rates": "They take the molecule to wait as the bound ion, whose coverage isn't known. An empty site's rate, which is an upper limit, has a log10 of 2.3 at 400 °C in r²SCAN+rVV10.", "log10_rate_of_the_fastest_reaction_per_site_per_second": {"r²SCAN+rVV10": [-1.2, 1.1], "rev-vdW-DF2": [-2.4, 0.5, 0.4], "optB88-vdW": [-2.3, 0.9, 2.0]}, "notes_on_the_results": {"doubts": ["The bound precursor is partly or wholly an ion, with no bond to the face or the layer. Such ions repel, so this binding holds only for about one to a cell, and doesn't show that they would fill the sites. No hybrid checked that transfer of charge, which semilocal functionals tend to overstate."]}}, "chlorinated cristobalite": "It wasn't calculated, since this layer isn't shown to stay at any of these temperatures, by any of the methods."}, "precursor_on_a_layer_with_one_molecule_missing": {"Mo(110)": {"cell": "1.54 nm², with 127 atoms in the slab and its layer, 2×2 k-points and a cutoff of 510 eV", "not_searched": ["No further reaction was searched, since in the learned potential the precursor reacts freely with the face itself."], "whole_molecule": {"held_by": "bonding of its Mo to the face's Mo and bonding of its Cl to the face's Mo", "shortest_distances_Å": {"its Cl to the face's Mo": 2.48, "its Mo to the face's Mo": 2.53}, "height_of_its_Mo_above_the_undisturbed_layer's_highest_heavy_atom_Å": -0.2, "bader_charge_of_the_bound_molecule_e": -2.05, "binding_energy_eV": {"r²SCAN+rVV10": -6.45, "rev-vdW-DF2": -5.9, "optB88-vdW": -5.85, "spread": "0.60 eV (9%)"}, "vibrations": "estimated", "desorption": {"log10_prefactor_per_second_at_400_C": 18.1, "log10_rate_constant_per_second": {"r²SCAN+rVV10": [-42.8, -29.2, -20.6], "rev-vdW-DF2": [-37.5, -25.1, -17.2], "optB88-vdW": [-37.0, -24.7, -16.9], "spread": [5.8, 4.5, 3.7]}}}, "fastest_reaction_by_r²SCAN+rVV10_at_400_C": {"equation": "MoCl₅ → MoCl₄* + Cl*", "doubts": ["Some of these results are doubtful; see the notes after them."], "sort": "scission of its Mo–Cl bond", "reaction_energy_eV": {"r²SCAN+rVV10": -6.49, "rev-vdW-DF2": -5.87, "optB88-vdW": -5.77, "spread": "0.72 eV (11%)"}, "vibrations": "from the clean face and estimated", "notes_on_the_results": {"doubts": ["No barrier was found on the path to its product, so its rate is an upper limit.", "That nothing hinders its way from the gas is the learned potential's finding alone."]}}, "log10_rate_of_the_fastest_reaction_per_site_per_second": {"r²SCAN+rVV10": [4.1, 4.1, 4.0], "rev-vdW-DF2": [4.1, 4.1, 4.0], "optB88-vdW": [4.1, 4.1, 4.0], "spread": [0.0, 0.0, 0.0]}}, "chlorinated cristobalite": "It wasn't calculated, since this layer isn't shown to stay at any of these temperatures, by any of the methods."}, "comparison": {"about": "These are calculated steps on ideal slabs, and no forecast of whether or where a film grows, even where the methods agree. A rule that we built on such steps called 22 of 50 published cases of selective deposition rightly (44%), where always saying “no selectivity” gets 25. What follows comes from the same states as the rates above. The precursor's uptake is how often an empty site gains it for at least a second. Where the bound molecule stays that long, every collision is assumed to count, less any that a calculated saddle before that state turns back. Otherwise it's the collisions times the chance of its likeliest reaction that leaves its central atom there. It has a range where a product can fall back or carry that atom off, or where the whole molecule, if it ignored its neighbours, would fill most sites but leaves within a second, as the further step that uses that state up takes a second or no time. Where r²SCAN+rVV10 has a by-product leave within that second, its calculated exit is the further step, and gives no range. By our own criterion the inhibitor stays where a lone molecule takes the layer's form within 100 s at 100 Pa, and then can't return to the gas within a second. A form that loses an H to a metal, or an acidic one to a bare metallic nitride's N or a metal's adsorbed O (whose hop to the metal is assumed), stays instead unless it's over 0.2 eV uphill in free energy, with that H adsorbed or gone as H₂ at 0.1 Pa, and always where we lack the H's energy. The layer is then taken to be complete, unless heat removes one of its molecules, or takes one over the top of a scission on a metal (other than a β hydrogen's), within a second, which may only thin it, and the precursor then has no rate. Nor has it where a form that wouldn't last crosses such a top, or loses one of two fragments other than H, sooner than it returns to the gas. Otherwise, where no form stays the surface is taken to be clean, though a few molecules may still break there, and where only another form does, whose layer wasn't calculated, the precursor has no rate. A layer is full by our own cut-off on what a further molecule gains, and a missing molecule's site is as it was before the inhibitor came. Further bonds, cross-links and reactions of a molecule's leftover ligands are left out, and only a few sorts of loss were searched. A form that has given off a by-product is assumed not to return, though on a hydroxylated oxide it might, by taking a neighbouring OH's proton.", "the_inhibitor's_fate": {"Mo(110)": {"note": "These leave out its decomposition, which has no calculated rate.", "r²SCAN+rVV10": ["stays unless it decomposes", "stays unless it decomposes", "stays unless it decomposes"], "rev-vdW-DF2": ["stays unless it decomposes", "stays unless it decomposes", "stays unless it decomposes"], "optB88-vdW": ["stays unless it decomposes", "stays unless it decomposes", "stays unless it decomposes"]}, "chlorinated cristobalite": {"r²SCAN+rVV10": ["reacts too slowly to stay", "reacts too slowly to stay", "reacts too slowly to stay"], "rev-vdW-DF2": ["reacts too slowly to stay", "reacts too slowly to stay", "reacts too slowly to stay"], "optB88-vdW": ["reacts too slowly to stay", "reacts too slowly to stay", "reacts too slowly to stay"], "HSE06-D3(BJ)": ["reacts too slowly to stay", "reacts too slowly to stay", "reacts too slowly to stay"], "ωB97M-V": ["reacts too slowly to stay", "reacts too slowly to stay", "reacts too slowly to stay"]}}, "log10_of_the_precursor's_uptake_on_Mo(110)_over_that_on_chlorinated cristobalite": {"without the inhibitor": {"r²SCAN+rVV10": [33.4, "27.1 to 28.3", "23.0 to 26.1"], "rev-vdW-DF2": [34.0, "27.5 to 29.2", "23.4 to 26.8"], "optB88-vdW": [32.1, "26.0 to 27.6", "22.2 to 25.5"], "spread": [1.9, 1.6, 1.3]}}, "at_400_C": {"the inhibitor": "By r²SCAN+rVV10, on Mo(110) the inhibitor stays unless it decomposes, and on chlorinated cristobalite it reacts too slowly to stay. On Mo(110) no rate is given for the layer's loss by heat. The film's own surface is like Mo(110), so in this model further doses of the inhibitor would fare on the film as they do there.", "without the inhibitor": "By r²SCAN+rVV10, on Mo(110) the precursor binds by 6.8 eV and stays, and is assumed to be taken up at every collision, which is an upper limit, as any barrier on its way in is left out. On chlorinated cristobalite the precursor is taken up by reacting (MoCl₅ → MoCl₄* + Cl*, opening one of the face's Si–O bonds), at under 10^-10 s⁻¹. On chlorinated cristobalite that reaction may have an easier way than the one that is given, so the rate may be too low. Its calculated uptake is at least tenfold faster on Mo(110) by all 3 methods."}}, "run_times": {"about": "Measured hours of all the calculations that this pair draws on, most of which other records share. A card is a GPU.", "programs": ["dft", "dft", "PET-MAD-S 1.6.0", "simple-dftd3 1.7"], "r²SCAN+rVV10": {"core_hours": 1092.06, "card_hours": 0.94}, "rev-vdW-DF2": {"core_hours": 110.44}, "optB88-vdW": {"core_hours": 115.56}, "HSE06-D3(BJ)": {"core_hours": 81.52}, "ωB97M-V": {"core_hours": 97.02}, "searches, and other runs": {"core_hours": 376.89, "card_hours": 0.23}}}